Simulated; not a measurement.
{"formula": "Y2Ag2Al3", "space_group": "Cmcm", "property": "relaxed structure and formation energy", "method": {"name": "r²SCAN", "program": "dft", "known_error": "On alloys and other crystals with few anions or none in our tests, it missed measured formation enthalpies by 0.05 eV per atom and volumes by 1.5% on average. Its competing phases and elements may have used any of our builds. Put on one zero, their energies agreed within 0.13 meV per atom in nine of ten, but about one magnetic run in fifty ended in another state."}, "notes": ["A learned potential took the relaxation's first steps, and DFT finished it. No distortion of lower symmetry was looked for, except any that an order of spins or orbitals brings, so the crystal may be unstable against one.", "The hull is built from a list of measured and predicted phases of these elements, in the same method. Most of those were relaxed by a learned potential and then loosely by DFT, which in a few left the potential's cell as it was.", "In our tests the cohesive energies of 22 transition metals missed by 0.4 eV per atom on average, and a compound carries its elements' errors in proportion.", "The states at the Fermi level are averaged over about 0.1 eV.", "A label such as Y1 counts that element's sites, in the structure's order.", "The formation energy is relative to hcp Y (ferromagnetic in r²SCAN, unlike the real metal; the moments lower that metal by about 40 meV per Y atom), fcc Ag and fcc Al.", "Our list of phases has no other structure of this formula, so none was compared."], "values": {"formation_energy_eV_per_atom": -0.388, "energy_above_hull_meV_per_atom": 90, "cohesive_energy_eV_per_atom": 3.92, "band_gap_eV": 0.0, "states_at_fermi_level_per_eV_per_atom": 0.61, "unenhanced_sommerfeld_coefficient_mJ_per_K2_per_mol_of_atoms": 1.45, "density_g_per_cm3": 5.3, "volume_Å3_per_atom": 21.23, "magnetic_order": "none", "dimensions_of_bonding": 3, "is_polar": false, "nearest_neighbours_Å": {"Al–Al": 2.51, "Ag–Al": 2.62, "Y–Al": 3.1}, "neighbours": {"Y1": "9 Al (4 at 3.21, 1 at 3.26 and 4 at 3.27 Å) and 4 Ag at 3.69 Å", "Y2": "6 Al (4 at 3.10 and 2 at 3.13 Å) and 6 Ag (4 at 3.17 and 2 at 3.22 Å)", "Ag": "4 Al (1 at 2.62, 2 at 2.67 and 1 at 2.75 Å), 3 Ag (1 at 2.85 and 2 at 3.22 Å) and 5 Y (2 at 3.17, 1 at 3.22 and 2 at 3.69 Å)", "Al1": "6 Ag (4 at 2.67 and 2 at 2.75 Å) and 3 Y (2 at 3.13 and 1 at 3.26 Å)", "Al2": "2 Al at 2.51 and 2.56 Å, 1 Ag at 2.62 Å and 6 Y (2 at 3.10, 2 at 3.21 and 2 at 3.27 Å)"}, "shortest_distances_of_other_pairs_Å": {"Y–Y": 3.89}, "lowest_mixture_of_other_formulas": [{"formula": "Y2Ag4Al3", "space_group": "C2/m", "share_of_atoms": 0.429, "formation_energy_eV_per_atom": -0.415, "structure_is_from": "our own calculations"}, {"formula": "YAl2", "space_group": "Fd-3m", "share_of_atoms": 0.286, "formation_energy_eV_per_atom": -0.581, "structure_is_from": "the Materials Project"}, {"formula": "YAgAl", "space_group": "Imm2", "share_of_atoms": 0.286, "formation_energy_eV_per_atom": -0.469, "structure_is_by_analogy": true}], "energy_above_that_mixture_meV_per_atom": 90}, "structure": {"cell": {"a": 4.328, "b": 18.819, "c": 7.299}, "sites": [["Y", "4c", 0, 0.0506, 0.25], ["Y", "4c", 0, 0.8436, 0.25], ["Ag", "8f", 0, 0.3098, 0.5545], ["Al", "4c", 0, 0.2238, 0.25], ["Al", "8f", 0, 0.4397, 0.0743]], "relaxed_in": "r²SCAN", "before_relaxation": {"source": "a calculated one from the Alexandria database", "space_group": "Cmcm", "cell": {"a": 4.284, "b": 18.993, "c": 7.394}, "sites": [["Y", "4c", 0, 0.0517, 0.25], ["Y", "4c", 0, 0.8443, 0.25], ["Ag", "8f", 0, 0.3112, 0.5541], ["Al", "4c", 0, 0.2247, 0.25], ["Al", "8f", 0, 0.4406, 0.0755]]}}, "notes_on_the_results": {"notes": ["No lower state came from starting with parallel or opposed spins. The first, coarse run had moments, which died in the relaxation."]}, "run_times": {"relaxation_and_ground_state": ["The learned potential PET-MAD, first guess at the structure, which DFT may not use (14 atoms): 13 s on 4 vCPUs (AMD EPYC).", "r²SCAN single point, 3 runs (14 atoms): from 14 s (135 k-points, light settings) to 34 s (36 k-points, spin-polarised) on 4 vCPUs (Intel Xeon), summing to 67 s.", "r²SCAN single point, 9 runs: from 7 s (14 atoms, 135 k-points, spin-polarised, light settings) to 44 s (28 atoms, 60 k-points, spin-polarised, light settings) on 16 vCPUs, summing to 2.8 min.", "r²SCAN relaxation, 2 runs (14 atoms, 160 k-points, spin-polarised, 5 steps): 30 to 31 s each on 16 vCPUs (Intel Xeon).", "r²SCAN single point with band energies (14 atoms, 162 k-points, bands at 152 k-points): 19 s on 16 vCPUs (Intel Xeon).", "Together these used 71 vCPU-minutes."]}}